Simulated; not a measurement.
{"formula": "RhIrIn2", "space_group": "Fm-3m", "property": "orbital make-up of the electronic states", "method": {"name": "r²SCAN, with Löwdin's projections of the states", "program": "our DFT code", "known_error": "In our tests on 61 crystals, our DFT code and VASP agreed within 0.05 eV on a centre and 1 point on a share nine times in ten, but another choice of orbitals often changes a share by 10 to 60% of itself, and typically moves a centre by 0.1 eV, or by 0.3 for an early metal's d and 0.7 for a metal's p."}, "notes": ["Our DFT code projects the states on free atoms' orbitals, made orthogonal by Löwdin's method, and our own script averages over energy, so counts and shares are approximate.", "A shell's centre is the mean energy of the middle 80% of its filled states, over all its element's atoms, and its marks are the means around their 10% and 90% points. Its count includes its share of the bonds, so a formally empty shell has one too.", "Energies are from the Fermi level, and states are counted down to −12 eV, or −17 for In 5s and In 5p. A shell may have gaps between its marks, so its centre is a mean and needn't be a level. Weight in a distant band can pull a mark far out, and the centre too.", "Densities of states are of both spins, and are converged to about 5%, except beside narrow peaks and in dips. Those at the Fermi level are averaged over about 0.1 eV, so beside a steep edge they take in its tail.", "The rest of the states lies in shells that aren't named, such as most elements' outer s, or in no orbital, as between the atoms. Most metals' empty p shells aren't projected on, so their neighbours' counts and shares take in part of that weight.", "These states are calculated without spin–orbit coupling, which would split In 5p and Ir 5d."], "values": {"filled_shells": {"Rh 4d": {"electrons_per_atom": 8.5, "centre_eV": -2.61, "lower_mark_eV": -4.7, "upper_mark_eV": -1.3}, "Ir 5d": {"electrons_per_atom": 8.2, "centre_eV": -2.85, "lower_mark_eV": -5.0, "upper_mark_eV": -1.4}, "In 5s": {"electrons_per_atom": 0.9, "centre_eV": -7.28, "lower_mark_eV": -9.8, "upper_mark_eV": -4.7}, "In 5p": {"electrons_per_atom": 2.0, "centre_eV": -4.6, "lower_mark_eV": -8.4, "upper_mark_eV": -1.8}}, "states_at_the_fermi_level_per_eV_per_atom": 0.57, "mean_states_per_eV_per_atom_in_ranges_from_the_fermi_level": {"−1.5 to 0 eV": 0.4, "−0.3 to 0 eV": 0.34, "0 to 0.3 eV": 0.65, "0 to 1.5 eV": 0.45}, "shares_at_the_fermi_level_percent": {"Rh 4d": 45, "Ir 5d": 29, "In 5p": 16, "In 5s": 2, "the rest": 8}, "states_at_the_fermi_level_per_eV_per_atom_of_its_element": {"Rh 4d": 1.02, "Ir 5d": 0.68, "In 5s": 0.025, "In 5p": 0.18}}, "structure": {"cell": {"a": 6.43}, "sites": [["Rh", "4a", 0, 0, 0], ["Ir", "4b", 0.5, 0.5, 0.5], ["In", "8c", 0.25, 0.25, 0.25]], "relaxed_in": "r²SCAN", "starting_structure": "a calculated one from the Alexandria database"}, "ground_state": {"method": "r²SCAN", "program": "our DFT code", "energy_above_hull_meV_per_atom": 49, "magnetic_order": "none"}, "notes_on_the_results": {"notes": ["Within 1.5 eV of the Fermi level the density of states, per eV and atom and averaged over about 0.1 eV, is highest (1.46) at the lower end of that range. Within 1.5 eV of the Fermi level it is lowest (0.19) at −0.30 eV."]}, "run_times": {"this_property": ["Our DFT code, r²SCAN single point with density of states (4 atoms, 10×10×10 k-mesh, 18×18×18 k-mesh for the density of states): 13 s on 4 vCPUs (AMD EPYC)."]}}